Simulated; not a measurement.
{"formula": "SrEuNiO2Br2", "space_group": "I4mm", "property": "magnetic ordering temperature, exchange couplings and magnons", "method": {"name": "r²SCAN+U (U = 5.4 eV on Eu and 2.4 eV on Ni) linear response, with a classical Monte Carlo", "program": "The DFT code and UppASD 6.0.2", "known_error": "In our tests its ordering temperature was within a fifth of the measured one for two antiferromagnetic insulators of Eu, but up to nearly twice it for two ferromagnetic ones and for MnF₂, and 14 to 41% too low for 9 of 12 insulators of 3d elements."}, "notes": ["These values belong to the calculated collinear order, which may well not be the real one, and another order would have others.", "The spins are turned slightly, with all the electrons free to relax, and the energy is mapped on E = −Σ J e·e over pairs of unit vectors, so a positive J favours parallel spins.", "The response is on a k-mesh of 75 points, with 152 empty bands and a smearing of 0.05 eV.", "The model leaves out anisotropy, which can hold a collinear order against a small gain.", "The Curie–Weiss temperature is much rougher than an ordering temperature, and can have the wrong sign where couplings compete.", "A coupling's neighbours are the number of such pairs that an atom of its first site has, on average.", "With a U the couplings and magnons may still be too strong. Classical spins order too low, which can hide that in the temperature.", "The remaining notes are on the crystal's structure and ground state.", "r²SCAN can make the volume of a compound of divalent Eu 5% too small.", "Going by its formulas, the lowest mixture of competing phases holds more trivalent Eu than the crystal does. r²SCAN binds that ion too weakly, and so puts the crystal too low against that mixture, by up to about 40 meV per atom.", "r²SCAN puts europium's filled 4f states too high, so the real gap may be much wider than r²SCAN's.", "r²SCAN+U can choose the wrong magnetic order, or give one to a crystal that really has none."], "caution": "Some of these results are doubtful; see the notes after them.", "structure": {"cell": {"a": 4.059, "c": 16.7}, "sites": [["Sr", "2a", 0, 0, 0], ["Eu", "2a", 0, 0, 0.1907], ["Ni", "2a", 0, 0, 0.597], ["O", "4b", 0, 0.5, 0.098], ["Br", "2a", 0, 0, 0.4222], ["Br", "2a", 0, 0, 0.7702]], "relaxed_in": "r²SCAN+U (U = 2.4 eV on Ni)", "starting_structure": "a calculated one from the Open Quantum Materials Database"}, "values": {"neel_temperature_K": null, "mean_field_temperature_K": null, "curie_weiss_temperature_K": -30, "model_keeps_the_order": false, "magnon_bandwidth_meV": null, "mean_spins_with_what_they_induce_μB": {"Eu": 6.98, "Ni": 1.9}, "chief_couplings": [{"pair": "Eu–Ni", "distance_Å": 3.27, "neighbours": 4, "spins": "half opposed", "J_meV": -1.6}, {"pair": "Eu–Ni", "distance_Å": 6.79, "neighbours": 1, "spins": "opposed", "J_meV": -0.23}, {"pair": "Eu–Eu", "distance_Å": 4.06, "neighbours": 4, "spins": "opposed", "J_meV": 0.17}, {"pair": "Ni–Ni", "distance_Å": 4.06, "neighbours": 4, "spins": "opposed", "J_meV": -18.4}]}, "ground_state": {"method": "r²SCAN+U", "program": "dft", "energy_above_hull_meV_per_atom": 133, "magnetic_order": "antiferromagnetic"}, "notes_on_the_results": {"notes": ["In this calculation it is an insulator.", "All of one atom's couplings add up to: Eu −0.35, Ni +75.8 meV. In such a sum each counts as positive where it favours this order. The model fades them out between 7 and 14 Å, and each sum is of the faded ones, though the chief couplings are given whole. In the model, parallel spins lie 40 meV per spin above this order, with the structure held.", "Cooled in UppASD, the model ends in a spiral or canted state, 0.35 meV per spin below this order. That gain is 1.8% of the cooled state's energy. In that state the Eu–Ni pairs at 3.27 Å that are parallel in this order have a mean cosine of −0.11, and the Eu–Ni pairs at 3.27 Å that are opposed in this order have a mean cosine of +0.02.", "In a classical Monte Carlo (UppASD) the cooled state orders at 78 K, against 292 K in mean field. Since that state isn't the collinear order that was calculated, neither of its temperatures is given as a value. In one direction its order has next to no stiffness, since its layers or chains are hardly coupled or since couplings cancel, and a lone layer or chain of such spins never quite orders. So the Monte Carlo's figure is only an estimate: the temperature at which the order spreads across the finite sample that was simulated, or across one of its layers. Whether and where the real crystal orders would depend on its anisotropy and on quantum fluctuations, which are left out.", "With the same couplings, quantum spins that all had one S would have mean-field and Curie–Weiss temperatures (S + 1)/S times as large as these classical ones. But the model's moments differ in size, and if the real spins do too, no such factor holds.", "The remaining notes are on the crystal's structure and ground state.", "The lowest calculated mixture of competing phases rests on the fitted energy of Ni, with which that metal's compounds are usually off by 0.1 eV for each of its atoms, and seldom by over 0.3. Alloys and other metal-rich compounds of Ni are left out in r²SCAN+U, and one of them might lower the mixture."]}, "run_times": {"this_property": ["r²SCAN+U single point (14 atoms, 75 k-points, spin-polarised, light settings): 35 s on 4 vCPUs (Intel Xeon).", "r²SCAN+U single point with exchange couplings (14 atoms, 75 k-points, spin-polarised): 8.4 min on 16 vCPUs (Intel Xeon).", "UppASD, classical Heisenberg Monte Carlo temperature scan with the model's ground state (4 spins and 332 couplings per cell, supercells of some thousands of spins): 56 s on 16 vCPUs (Intel Xeon).", "Together these used 2.5 vCPU-hours."]}}